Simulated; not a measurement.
{"formula": "Ca3Mg4Au4", "space_group": "Immm", "property": "plasma frequency and Fermi velocity", "method": {"name": "r²SCAN", "program": "The DFT code and BoltzTraP2 26.3.1", "known_error": "In our tests on 28 metals, its plasma frequencies missed the measured ones by 13% in the median and were mostly too high, most of all in the magnets Fe and FeSn, at 1.7 and 2.6 times the measured."}, "notes": ["BoltzTraP2 interpolated the bands from 2615 irreducible k-points. The sums over the Fermi surface are at 300 K, without spin–orbit coupling. The plasma frequency is Drude's, unscreened. All electrons are taken to have one mean free path λ, which isn't calculated. Correlations that make electrons heavier are left out."], "structure": {"cell": {"a": 4.255, "b": 7.99, "c": 14.854}, "sites": [["Ca", "2a", 0, 0, 0], ["Ca", "4j", 0.5, 0, 0.3823], ["Mg", "8l", 0, 0.3056, 0.3255], ["Au", "4h", 0, 0.1883, 0.5], ["Au", "4i", 0, 0, 0.2261]], "relaxed_in": "r²SCAN", "starting_structure": "a calculated one from the Alexandria database"}, "values": {"plasma_frequency_eV": 4.0, "rms_fermi_velocity_1e5_m_per_s": 5.72, "resistivity_times_mean_free_path_1e-16_ohm_m2": 19.6, "lowest_plasma_frequency_eV": 3.33, "highest_plasma_frequency_eV": 4.7, "resistivity_times_mean_free_path_along_best_axis_1e-16_ohm_m2": 15.1, "resistivity_times_mean_free_path_along_worst_axis_1e-16_ohm_m2": 25.1}, "ground_state": {"method": "r²SCAN", "program": "dft", "energy_above_hull_meV_per_atom": 13, "magnetic_order": "none"}, "notes_on_the_results": {"notes": ["The plasma frequency is 4.70 eV along a, 3.85 along b and 3.33 along c, with a root mean square of 4.00. On their own k-mesh, these sums have 0.43 states per eV and atom at the Fermi level.", "The resistivity times λ is 15.1 × 10⁻¹⁶ Ω m² along a, 21.5 along b and 25.1 along c, with a harmonic mean of 19.6."]}, "run_times": {"this_property": ["r²SCAN single point with band energies, 11 runs (11 atoms, 192 k-points): from 11 s (bands at 60 k-points) to 36 s (bands at 1,105 k-points) on 16 vCPUs (AMD EPYC), summing to 4.3 min.", "BoltzTraP2, band interpolation and Boltzmann transport, 5 runs (11 atoms, 7 bands): from 6 s (60 irreducible k-points) to 45 s (2,615 irreducible k-points) on 4 vCPUs (Intel Xeon), summing to 79 s.", "Together these used 75 vCPU-minutes."]}}